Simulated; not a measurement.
{"formula": "Ag2PdCl5", "space_group": "Cmcm", "property": "relaxed structure and formation energy", "method": {"name": "r²SCAN+rVV10", "program": "dft"}, "notes": ["A learned potential took the relaxation's first steps, and DFT finished it. No distortion of lower symmetry was looked for, except any that an order of spins or orbitals brings, so the crystal may be unstable against one.", "The hull is built from a list of measured and predicted phases of these elements, in the same method. Most of those were relaxed by a learned potential and then loosely by DFT, which in a few left the potential's cell as it was.", "In our tests the cohesive energies of 22 transition metals missed by 0.4 eV per atom on average, and a compound carries its elements' errors in proportion.", "The states at the Fermi level are averaged over about 0.1 eV.", "A label such as Cl1 counts that element's sites, in the structure's order.", "The formation energy is relative to fcc Ag, fcc Pd (ferromagnetic in r²SCAN+rVV10, unlike the real metal; the moments lower that metal by about 10 meV per Pd atom) and Cl₂ molecules.", "Our list of phases has no other structure of this formula, so none was compared."], "caution": "Some of these results are doubtful; see the notes after them.", "values": {"formation_energy_eV_per_atom": -0.656, "energy_above_hull_meV_per_atom": 23, "cohesive_energy_eV_per_atom": 2.82, "band_gap_eV": 0.0, "states_at_fermi_level_per_eV_per_atom": 0.09, "unenhanced_sommerfeld_coefficient_mJ_per_K2_per_mol_of_atoms": 0.21, "density_g_per_cm3": 4.3, "volume_Å3_per_atom": 24.13, "magnetic_order": "none", "dimensions_of_bonding": 3, "is_polar": false, "nearest_neighbours_Å": {"Pd–Cl": 2.31, "Ag–Cl": 2.61}, "neighbours": {"Ag": "6 Cl at 2.61 to 3.12 Å", "Pd": "6 Cl (2 at 2.31, 2 at 2.36 and 2 at 2.56 Å) [PdCl₆ octahedron, uneven bonds]", "Cl1": "2 Pd at 2.56 Å and 2 Ag at 2.80 Å", "Cl2": "1 Pd at 2.31 Å and 2 Ag at 2.61 and 2.68 Å", "Cl3": "1 Pd at 2.36 Å and 3 Ag (2 at 2.61 and 1 at 3.12 Å)"}, "shortest_distances_of_other_pairs_Å": {"Ag–Pd": 3.84, "Ag–Ag": 3.96}, "lowest_mixture_of_other_formulas": [{"formula": "Ag2PdCl6", "space_group": "Pnnm", "share_of_atoms": 0.562, "formation_energy_eV_per_atom": -0.67, "structure_is_from": "OQMD"}, {"formula": "AgCl", "space_group": "Fm-3m", "share_of_atoms": 0.25, "formation_energy_eV_per_atom": -0.673, "structure_is_from": "the Materials Project"}, {"formula": "PdCl2", "space_group": "P2_1/c", "share_of_atoms": 0.188, "formation_energy_eV_per_atom": -0.712, "structure_is_from": "the Materials Project"}], "energy_above_that_mixture_meV_per_atom": 23}, "structure": {"cell": {"a": 5.115, "b": 12.36, "c": 12.213}, "sites": [["Ag", "8f", 0, 0.1521, 0.0743], ["Pd", "4c", 0, 0.8051, 0.25], ["Cl", "4c", 0, 0.2978, 0.25], ["Cl", "8f", 0, 0.0602, 0.6185], ["Cl", "8f", 0, 0.3266, 0.6105]], "relaxed_in": "r²SCAN+rVV10", "before_relaxation": {"source": "a calculated one from the Alexandria database", "space_group": "Cmcm", "cell": {"a": 5.171, "b": 12.922, "c": 12.367}, "sites": [["Ag", "8f", 0, 0.1366, 0.085], ["Pd", "4c", 0, 0.8, 0.25], ["Cl", "4c", 0, 0.2872, 0.25], ["Cl", "8f", 0, 0.07, 0.6164], ["Cl", "8f", 0, 0.3275, 0.6125]]}}, "notes_on_the_results": {"notes": ["Through its 6 Cl, Ag shares edges with 3 Ag and 3 Pd, and corners with 3 Ag (Ag–Cl–Ag 100 to 157°) and 1 Pd. Through its 6 Cl, Pd shares edges with 6 Ag, and corners with 2 Ag and 2 Pd (Pd–Cl–Pd 176°).", "No lower state came from starting with parallel or opposed spins.", "Its electrons could fill whole bands, but these overlap the next by at least 1.59 eV.", "In our runs, under 1% of the halogen-rich crystals that began from a measured structure were metals without moments. So the real crystal may distort, split its valences or take moments, and have a gap, though HSE06 seldom opened one in such a metal's own structure."], "on_the_method": {"known_error": "On compounds with a large volume per atom in our tests, it missed measured formation enthalpies by 0.06 eV per atom and volumes by 1.7% on average. Its competing phases and elements may have used any of our builds. Put on one zero, their energies agreed within 0.13 meV per atom in nine of ten, but about one magnetic run in fifty ended in another state."}}, "run_times": {"relaxation_and_ground_state": ["The learned potential PET-MAD, first guess at the structure, which DFT may not use (16 atoms): 12 s on 4 vCPUs (Intel Xeon).", "r²SCAN+rVV10 single point, 2 runs (16 atoms): 12 s (48 k-points, light settings) and 37 s (24 k-points, spin-polarised) on 4 vCPUs.", "r²SCAN+rVV10 single point, 10 runs: from 8 s (16 atoms, 108 k-points, light settings) to 28 s (32 atoms, 54 k-points, spin-polarised, light settings) on 16 vCPUs (AMD EPYC), summing to 2.2 min.", "r²SCAN+rVV10 relaxation (16 atoms, 120 k-points, 8 steps): 36 s on 16 vCPUs (AMD EPYC).", "r²SCAN+rVV10 single point with band energies (16 atoms, 144 k-points, bands at 124 k-points): 19 s on 16 vCPUs (AMD EPYC).", "Together these used 54 vCPU-minutes."]}}